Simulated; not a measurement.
{"formula": "BaSr2SnO5", "space_group": "Immm", "property": "lattice thermal conductivity", "of": {"temperature_K": 300}, "method": {"name": "harmonic phonons by finite displacements in r²SCAN", "program": "Our DFT code for the forces and phonopy 4.13 for the interpolation, with our own scripts for the force constants and sums", "known_error": "In our tests of r²SCAN, 11 of 136 crystals with a measured structure had an imaginary mode, and in 7 crystals whose lowest mode was at 20i to 73i cm⁻¹, VASP's lay within 9 cm⁻¹ of it."}, "notes": ["Wavevectors q are in the reciprocal axes of the conventional cell.", "The values leave out spin–orbit coupling.", "The remaining notes are on the crystal's structure and ground state.", "The gap in r²SCAN is typically 20 to 30% too narrow, by our tests."], "caution": "Some of these results are doubtful; see the notes after them.", "values": {"conductivity_W_per_m_K": null}, "structure": {"cell": {"a": 4.035, "b": 6.058, "c": 11.865}, "sites": [["Ba", "2a", 0, 0, 0], ["Sr", "4j", 0.5, 0, 0.2845], ["Sn", "2c", 0.5, 0.5, 0], ["O", "2d", 0.5, 0, 0.5], ["O", "8l", 0, 0.237, 0.3716]], "relaxed_in": "r²SCAN", "starting_structure": "a calculated one from the Alexandria database"}, "ground_state": {"method": "r²SCAN", "program": "our DFT code", "energy_above_hull_meV_per_atom": 14, "magnetic_order": "none"}, "notes_on_the_results": {"notes": ["No conductivity was calculated, since the Boltzmann equation needs every phonon to be real.", "There are imaginary modes at 2 of the 12 wavevectors that were calculated. The lowest calculated mode is 70i cm⁻¹ at q = (1/2, 0, 1/2). It has 100% of its kinetic energy on O. O moves furthest. So the crystal would distort at 0 K, unless zero-point motion prevents it. Heat can make such a structure stable, which harmonic phonons can't show."]}, "run_times": {"this_property": ["Our DFT code, r²SCAN single point, 13 runs (9 atoms, 128 k-points): 10 to 19 s each on 4 vCPUs (AMD EPYC), summing to 3.6 min.", "Our DFT code, r²SCAN single point, 81 runs: from 7 s (18 atoms, 64 k-points) to 24 s (36 atoms, 32 k-points) on 16 vCPUs (AMD EPYC), summing to 22 min.", "Our DFT code, r²SCAN DFPT permittivity and Born charges with their ground state (9 atoms, 64 k-points, further k-points of its own for the field's response): 21 s on 4 vCPUs (AMD EPYC).", "phonopy, phonon spectrum and thermal properties from given force constants (9 atoms): 5 s on 4 vCPUs (AMD EPYC).", "phonopy, phonon density of states from given force constants (9 atoms): 3 s on 4 vCPUs (AMD EPYC).", "Together these used 6.0 vCPU-hours."]}}